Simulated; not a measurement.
{"formula": "SrV4O8", "space_group": "C2/m", "property": "quasiparticle band gap", "method": {"name": "G₀W₀ from HSE06, without phonons or spin–orbit coupling, but for the values that name the coupling", "program": "VASP 6.6.1", "known_error": "In our tests on 15 magnetic insulators of 3d metals, G₀W₀ from HSE06 was within 0.45 eV of the measured gap, mostly an optical one, in five of divalent manganese, and 0.8 to 1.8 eV too wide in the others, but in one more, which r²SCAN leaves nearly without a gap, it was 1.1 eV too narrow."}, "notes": ["The d orbitals of V are filled as in the ground state, but neither HSE06 nor G₀W₀ has a U.", "The least direct gap is taken within one spin.", "HSE06 can hold up moments and open a false gap in a compound that is really a metal, as many with one d electron or a mixed valence are.", "VASP gives the quasiparticle levels, in the ground state's magnetic order, and our own scripts extrapolate them in k-points and basis and interpolate them between k-points.", "Coordinates of k are in the reciprocal axes of the conventional cell.", "The remaining notes are on the crystal's structure and ground state.", "r²SCAN+U can choose the wrong magnetic order, or give one to a crystal that really has none."], "caution": "Some of these results are doubtful; see the notes after them.", "values": {"band_gap_eV": 2.28, "gap_type": "indirect, but nearly direct", "valence_top_at": "zone-boundary point k = (1, 0, −1)", "conduction_bottom_at": "near k = (0, 0.44, 0)", "least_direct_gap_eV": 2.3, "least_direct_gap_at": "zone-boundary point k = (1, 0, −1)", "numerical_error_eV": 0.16, "band_gap_with_spin_orbit_eV": 2.27, "band_gap_in_HSE06_eV": 1.77, "distance_between_the_two_spins'_valence_tops_eV": 2.82, "distance_between_the_two_spins'_conduction_bottoms_eV": 0.37, "quasiparticle_weight_at_valence_top": 0.73, "quasiparticle_weight_at_conduction_bottom": 0.73}, "structure": {"cell": {"a": 10.041, "b": 5.935, "c": 7.797, "beta": 130.36}, "sites": [["Sr", "2a", 0, 0, 0], ["V", "4h", 0, 0.2411, 0.5], ["V", "4i", 0.2768, 0, 0.5356], ["O", "4i", 0.0113, 0, 0.3363], ["O", "4i", 0.5048, 0, 0.6776], ["O", "8j", 0.2409, 0.2434, 0.326]], "relaxed_in": "r²SCAN+U (U = 1 eV on V)", "starting_structure": "a calculated one from the Alexandria database"}, "ground_state": {"method": "r²SCAN+U", "program": "our DFT code", "energy_above_hull_meV_per_atom": 86, "band_gap_eV": 0.48, "magnetic_order": "ferromagnetic", "kind_of_order_is_decided_in_this_method": false}, "notes_on_the_results": {"notes": ["Both edges belong to the majority spin.", "Other k-points, in another valley or along a flat band, lie so near an edge in energy that whether the gap is direct is too close to tell.", "The valence top of the majority spin lies 2.82 eV above the other spin's, and the conduction bottom of the majority spin lies 0.37 eV below the other spin's. The two bottoms lie 0.73 eV apart in r²SCAN+U and 0.41 eV apart in HSE06.", "By their charge within the atoms' spheres, at the nearest k-points that were calculated, the states at the top are 62% V d and 26% O p, and those at the bottom 75% V d. Those at the other spin's bottom are 68% V d. In these runs HSE06's own gap is 1.77 eV. The electrons' permittivity ε∞, in the RPA on HSE06's orbitals, is 3.5 on the finest mesh. The quasiparticles' weights Z are 0.73 at the top and 0.73 at the bottom.", "Convergence: meshes of 4 and 8 k-points, with the screening and the empty bands cut off at 100 eV, put the two edge states 2.18 eV apart. Extrapolating the mesh changes that by +0.02 eV, and extrapolating the basis by +0.08 eV. These steps are numerical, and only their sum is G₀W₀'s gap. The basis's effect was found by G₀W₀ from r²SCAN+U on a coarse mesh, with cutoffs of up to 330 eV, and carried to these states by a fit on their orbitals. The gap's numerical error is about ±0.16 eV, mostly from the basis. The error of the conduction bottoms' distance is about ±0.14 eV.", "With spin–orbit coupling and the spins along c, the gap is 2.27 eV and the two spins' conduction bottoms lie 0.38 eV apart. The shifts are those of like states in self-consistent r²SCAN+U, at the edges' k-points and others near them in energy. That run has a U of 4 eV, starts from the collinear filling of the d orbitals, and tries no other.", "The remaining notes are on the crystal's structure and ground state.", "The magnetic order is undecided, since the lowest states are too close to rank with confidence."]}, "run_times": {"this_property": ["Our DFT code, r²SCAN+U single point with band energies (13 atoms, 256 k-points, bands at 1 k-point, spin-polarised): 12 s on 16 vCPUs (AMD EPYC)."]}}